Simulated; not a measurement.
{"formula": "Ag4BrCl2F", "space_group": "Pmn2_1", "property": "refractive index and optical absorption", "method": {"name": "r²SCAN+rVV10 by independent particles, moved to HSE06's gap, without excitons, local fields, phonons or spin–orbit coupling", "program": "dft", "known_error": "In our tests on 54 crystals with direct gaps over 1.2 eV, it missed the refractive index measured below the gap by 3% on average, while Abbe numbers were about a quarter too high, and absorption near the edge was often only half the measured."}, "notes": ["The onsets share the error of HSE06's gap. In our tests on 80 compounds of Cu or Ag, HSE06 missed the measured gap by 0.35 eV on average, and was usually too narrow.", "The remaining notes are on the crystal's structure and ground state.", "r²SCAN+rVV10 puts Cu's and Ag's filled d levels too high, so such a compound's gap is typically 1 to 2 eV too narrow, and can close."], "caution": "Some of these results are doubtful; see the notes after them.", "structure": {"cell": {"a": 8.046, "b": 7.638, "c": 5.467}, "sites": [["Ag", "2a", 0, 0.0353, 0.0159], ["Ag", "2a", 0, 0.6517, 0.5], ["Ag", "4b", 0.2903, 0.6741, 1.0143], ["Br", "2a", 0, 0.0492, 0.5175], ["Cl", "4b", 0.2002, 0.3367, 0.0166], ["F", "2a", 0, 0.7363, 0.0298]], "relaxed_in": "r²SCAN+rVV10", "starting_structure": "a calculated one from the Alexandria database"}, "values": {"refractive_index_at_long_wavelengths": 2.09, "electronic_permittivity": 4.37, "refractive_index_at_589_nm": 2.17, "refractive_index_at_589_nm_by_polarisation": {"along a": 2.13, "along b": 2.21, "along c": 2.18}, "birefringence_at_long_wavelengths": 0.06, "birefringence_at_589_nm": 0.079, "abbe_number": null, "onset_of_direct_absorption_at_1_per_μm_eV": 3.42, "onset_above_band_gap_eV": 1.35, "onset_of_direct_absorption_at_10_per_μm_eV": 3.94, "direct_absorption_at_589_nm_per_μm": 0, "efficiency_of_an_ideal_solar_cell_0.5_μm_thick_by_direct_absorption_percent": 1.2}, "ground_state": {"method": "r²SCAN+rVV10", "program": "dft", "energy_above_hull_meV_per_atom": 55, "magnetic_order": "none"}, "notes_on_the_results": {"notes": ["Every transition is moved up by 1.00 eV, which makes the least direct gap 2.85 eV, as in HSE06. The band gap in HSE06 is 2.07 eV, and without phonons nothing is absorbed between the two.", "The transition across r²SCAN+rVV10's least direct gap, at Γ, is forbidden or nearly so: its Kane energy 2|p|²/m is under 0.01 eV. The first transition at that point whose mean Kane energy is 1 eV or more lies 1.99 eV higher.", "Direct absorption that is under 1 per μm, but can still matter in a thick piece, begins at the least direct gap of 2.85 eV.", "Some polarisation reaches 1 per μm at 3.40 eV, and at 3.67 eV all of them do, a spread of 0.27 eV. By axis, it is first reached at 3.47 eV along a, 3.40 eV along b and 3.67 eV along c.", "Up to 10 eV, the mean ε₂, smoothed by 0.1 eV, has peaks of 3.2 at 4.4 eV, 3.9 at 5.8 eV and 4.1 at 7.6 eV.", "The mean index rises by 0.0672 from 656 to 486 nm, for an Abbe number of 17.4, which doesn't count, since with phonons the crystal would absorb some of that light across its indirect gap.", "Sunlight (AM1.5G) offers 13.0 mA/cm² above the band gap of 2.07 eV, of which a film 500 nm thick on a mirror, with no reflection at its front, absorbs 0.7 by direct transitions. With only the radiative loss of a perfect absorber with that gap, a film's efficiency would be 1.2%. With so indirect a gap a real film also absorbs with a phonon's help, as silicon does, and could be far more efficient.", "The remaining notes are on the crystal's structure and ground state.", "The crystal's relaxation moved far from the starting structure."]}, "run_times": {"this_property": ["HSE06 single point with band energies (16 atoms, 54 k-points, bands at 4 k-points): 1.7 min on 16 vCPUs (Intel Xeon).", "r²SCAN+rVV10 single point with independent-particle optics (16 atoms, 48 k-points, 24-point k-mesh for the optics, 168 bands, k·p interpolation between the k-points): 2.2 min on 4 vCPUs (Intel Xeon).", "r²SCAN+rVV10 single point with independent-particle optics (16 atoms, 48 k-points, 1 k-point for the optics, 27 empty bands): 76 s on 4 vCPUs (Intel Xeon).", "Together these used 41 vCPU-minutes."]}}